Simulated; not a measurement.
{"formula": "CsKPtBi2", "space_group": "Pmma", "property": "effective masses", "method": {"name": "r²SCAN+rVV10 without spin–orbit coupling or phonons, as the bare bands' conductivity masses, averaged over each edge's carriers at 300 K", "program": "The DFT code and BoltzTraP2 26.3.1"}, "notes": ["A carrier's mass is the harmonic mean over directions.", "The distance to the next band is the least at one k-point, among the states within 0.1 eV of the edge.", "Spin–orbit coupling on its heavy atoms can change the masses markedly.", "Coordinates of k are in the reciprocal axes of the conventional cell.", "The remaining notes are on the crystal's structure and ground state.", "The ground state's two gaps alone don't show whether spin–orbit coupling has inverted the bands.", "Without spin–orbit coupling, the gap in r²SCAN+rVV10 of a compound of Pb, Bi or Po can be far wider than the real one, as it is in PbTe and Bi₂Te₃."], "caution": "Some of these results are doubtful; see the notes after them.", "structure": {"cell": {"a": 6.884, "b": 7.175, "c": 7.474}, "sites": [["Cs", "2e", 0.25, 0, 0.2421], ["K", "2f", 0.25, 0.5, 0.3497], ["Pt", "2b", 0, 0.5, 0], ["Bi", "4k", 0.25, 0.2896, 0.797]], "relaxed_in": "r²SCAN+rVV10", "starting_structure": "a calculated one from the Alexandria database"}, "values": {"electron_mass_mₑ": 0.27, "electron_masses_by_direction_mₑ": {"along b": 0.11, "along c": 1.1, "along a": 1.1}, "electron_density_of_states_mass_mₑ": 0.74, "effective_density_of_conduction_states_at_300_K_per_cm3": 1.6e+19, "conduction_bottom_at": "zone-boundary point k = (0, 0.5, 0.5)", "distance_to_the_next_conduction_band_eV": 0.2, "hole_mass_mₑ": 0.22, "hole_masses_by_direction_mₑ": {"along b": 0.083, "along c": 1.3, "along a": 1.9}, "hole_density_of_states_mass_mₑ": 0.62, "effective_density_of_valence_states_at_300_K_per_cm3": 1.2e+19, "valence_top_at": "zone-boundary point k = (0, 0.5, 0.5)", "distance_to_the_next_valence_band_eV": 0.0}, "ground_state": {"method": "r²SCAN+rVV10", "program": "dft", "energy_above_hull_meV_per_atom": 7, "magnetic_order": "none"}, "notes_on_the_results": {"notes": ["Spin–orbit coupling may invert these bands, which would make these masses false.", "The gap of these bands, 0.17 eV, is well under HSE06's with spin–orbit coupling, 0.57, so a light band's mass is probably too light."], "on_the_method": {"known_error": "These bands' gap is far from HSE06's, which our tests don't cover, and a light band's mass can then be off by a factor of two or more."}}, "run_times": {"this_property": ["r²SCAN+rVV10 single point with band energies, 6 runs (10 atoms, 72 k-points): from 11 s (bands at 164 k-points) to 16 s (bands at 320 k-points) on 16 vCPUs, summing to 79 s.", "BoltzTraP2, band interpolation and Boltzmann transport (10 atoms, 6 bands, 680 irreducible k-points): 17 s on 4 vCPUs (AMD EPYC).", "Together these used 22 vCPU-minutes."]}}